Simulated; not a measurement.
{"formula": "K2(HF)4(HF2)F", "space_group": "P2_1/c", "property": "elastic stiffness", "method": {"name": "r²SCAN, from the stresses under strains of about 1% with the atoms relaxed, at 0 K", "program": "dft", "known_error": "In our tests of r²SCAN on semiconductors and insulators without moments, the bulk modulus was typically 6% from the measured one (167 crystals), and the shear modulus 4%, mostly too high (57)."}, "notes": ["The constants are the independent ones, in Voigt's notation, with x along a and y in the plane of a and b.", "The first three moduli are a polycrystal's, as Hill's means of Reuss's and Voigt's bounds, and they give the sound speeds and the Debye temperature. The hydrostatic bulk modulus is a single crystal's, in the limit of zero pressure. The minimum conductivity is Cahill's estimate of what vibrations alone would carry in the same solid fully disordered, at high temperature, and isn't the crystal's.", "An elastically stable crystal can still have unstable vibrations.", "The remaining notes are on the crystal's structure and ground state.", "The gap of a halide in r²SCAN is typically 25 to 35% too narrow, by our tests."], "structure": {"cell": {"a": 9.928, "b": 8.264, "c": 8.253, "beta": 101.79}, "sites": [["K", "4e", -0.0029, 0.2493, -0.001], ["K", "4e", 0.4625, 0.734, 0.3653], ["H", "4e", 0.1514, 0.4949, 0.7892], ["H", "4e", 0.1588, 0.5295, 0.2887], ["H", "4e", 0.2879, 0.5174, 0.0246], ["H", "4e", 0.2691, 0.1991, 0.8171], ["H", "4e", 0.2848, 0.5212, 0.62], ["F", "4e", 0.1501, 0.0049, 0.4247], ["F", "4e", 0.1435, 0.1266, 0.7844], ["F", "4e", 0.1506, 0.0048, 0.1492], ["F", "4e", 0.1674, 0.6531, 0.2913], ["F", "4e", 0.3605, 0.2538, 0.8416], ["F", "4e", 0.378, 0.5469, 0.6056], ["F", "4e", 0.3798, 0.5422, 0.0858]], "relaxed_in": "r²SCAN", "starting_structure": "a measured one from the Crystallography Open Database"}, "values": {"bulk_modulus_GPa": 20.5, "shear_modulus_GPa": 9.2, "young_modulus_GPa": 24.1, "poisson_ratio": 0.3, "elastically_stable": true, "elastic_constants_GPa": {"C11": 33.7, "C12": 14.1, "C13": 16.2, "C22": 29.4, "C23": 12.8, "C33": 36.0, "C44": 9.7, "C55": 9.2, "C66": 8.8, "C15": 0.0, "C25": 0.2, "C35": -0.4, "C46": -0.2}, "density_g_per_cm3": 2.17, "hydrostatic_bulk_modulus_GPa": 20.3, "bulk_modulus_bounds_GPa": [20.3, 20.6], "shear_modulus_bounds_GPa": [9.2, 9.3], "universal_anisotropy_index": 0.05, "bulk_over_shear_modulus": 2.21, "young_moduli_along_x_y_z_GPa": [23.6, 22.2, 26.6], "linear_compressibilities_along_x_y_z_per_TPa": [14.1, 21.2, 13.9], "longitudinal_sound_speed_km_per_s": 3.89, "transverse_sound_speed_km_per_s": 2.06, "mean_sound_speed_km_per_s": 2.31, "debye_temperature_K": 301, "minimum_lattice_thermal_conductivity_W_per_m_K": 0.86}, "ground_state": {"method": "r²SCAN", "program": "dft", "energy_above_hull_meV_per_atom": 0, "magnetic_order": "none"}, "run_times": {"this_property": ["r²SCAN relaxation in a fixed cell for the elastic constants, 9 runs (56 atoms, 30 k-points): from 17 s to 79 s (both of those: 5 steps) on 16 vCPUs, summing to 5.4 min."]}}